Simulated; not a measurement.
{"film": "amorphous In–Ga–Zn oxide (In:Ga:Zn = 4:2:3)", "defect": "one H in an oxygen vacancy", "method": "Plane-wave PAW DFT in VASP 6.6.1, with the potentials In_d, Ga_d_GW, Zn, O and H, at 450 eV, in a periodic amorphous cell of about 72 metal atoms, made self-consistent at the one k-point (¼, ¼, ¼). Each run begins with a rough one in PBEsol, which in a charged cell gives a BRMIX warning, as it starts from neutral atoms. Every run is a single point at a structure that r²SCAN relaxed in our DFT code, in a cell that a learned potential had quenched. A defect's structure is a minimum from a search about one site. It needn't be the lowest there, nor its charge the stable one. The cell has one defect for about 100 O, and a uniform background cancels any charge. Its O are matched to the perfect film's by the least movement, which also names any vacant site, and a distance from the defect is from the nearest of that site and its H. r²SCAN and LAK are meta-GGAs, and HSE06 is a screened hybrid. A hyperfine coupling, as ESR or ENDOR sees it, is between the cell's one unpaired electron and a nucleus, with the atoms at rest, scalar relativity and no spin–orbit coupling. It has an isotropic (Fermi contact) part and a dipolar one, and its principal values include both. The core's polarisation is included for O, and left out for the metals. The nuclear g-factors are 5.586 for ¹H, −0.758 for ¹⁷O, 1.231 for ¹¹⁵In, 1.344 for ⁶⁹Ga and 0.350 for ⁶⁷Zn, from PySCF's table. An atom's spin is that within its own sphere, so the atoms' spins add up to less than one, and H's small sphere holds only about 37% of a neutral H atom's. The spread is the share of the atoms over which the spin lies, by the participation ratio of their spins' sizes. The pattern's standard deviation is that in field of all the ESR lines together, resolved splittings included, from the couplings of all the cell's In, Ga and H, taken as those isotopes, over all directions, at a g of 2 and in a much greater field. It isn't one line's width, and where one nucleus gives most of it, ESR may see separate lines. In, Ga and Zn count as bonded to O within 2.65, 2.35 and 2.5 Å, and to H within 2.45, 2.2 and 2.25, and H to O within 1.3.", "film's_making": "The film is modelled by 6 cubic, periodic and stoichiometric cells of 168 atoms, with no surface and no hydrogen of their own. A learned potential cooled each from a melt, at 10 K/ps from 1,900 to 700 K, at no pressure. 2 more of this film's cells were dropped for beginning to crystallise. r²SCAN relaxed the cells to zero pressure, though a cube keeps a shear stress of about 1 GPa, and aged them: it put a vacancy (neutral, and +2) or a proton at each O, or a hydride beside each metal atom, relaxed, undid that and relaxed again, and kept any form that was over 0.04 eV lower with no O–O or metal–metal bond. A wider search can still find lower ones. A sputtered or ALD film isn't made so, and its structure may differ.", "known_errors": "Such a form is almost never the stable one, and many sites have none. Of about 2,100, 99% lay over the mean of the two neighbouring charges in HSE06, and a neutral H atom by 1.7 to 3.2 eV. In eight small radicals in r²SCAN, each element's largest principal values were on average within 3% of those of PySCF with all electrons. In another, whose spin lies in a p orbital of O, r²SCAN's isotropic part there was 50% too large, and HSE06's 4%. At a Zn with spin in its d shell, the core's term that is left out can exceed the isotropic coupling. In six defects' cells in r²SCAN, four k-points moved the largest isotropic coupling by at most 3%, though in three the gap closed, so a larger cell, which wasn't tried, might not hold the electron so. LAK's and HSE06's values are at r²SCAN's structure, and would differ at their own. No second code has repeated a film.", "lab_check": "Against the largest principal values at ten nuclei, of interstitial Zn in ZnSe, H in CaF₂, muonium in MgO and the radicals ZnH, GaO and InO, HSE06's median miss was 5%, with eight within 30%, which passes our bars of 15% and three quarters. r²SCAN's was 5%, and LAK's 6%. But the only Ga and In among them, in GaO and InO, were 46 and 68% too small in HSE06, 30 and 44% in r²SCAN, and 10 and 12% in LAK. We found no measured coupling of a vacancy, or in a film.", "series": "Hyperfine couplings: single H atoms in oxygen vacancies in amorphous In–Ga–Zn oxide (In:Ga:Zn = 4:2:3)", "cell": {"name": "cell 5, site 96", "atoms_with_no_defect": "In32 Ga16 Zn24 O96", "side_Å": 12.91, "film's_density_g/cm³": 6.04}, "charge": "0", "hydrogen_is": "H on metal", "metals_about_the_vacant_site_in_the_perfect_film": "In2Ga", "atoms_within_4_Å_of_the_defect_or_described_below,_by_their_numbers_in_this_cell,_xyz_in_Å": "the vacant site: 1.11 -2.08 1.45; H 167: 0.00 0.00 0.00; Ga 39: 1.10 -0.29 1.16; In 19: -1.53 1.38 -0.15; Ga 37: 3.15 -2.98 1.96; O 96: -2.14 -0.32 0.95; In 23: 0.49 -2.78 3.70; O 107: 2.45 -3.90 0.49; O 154: 1.88 -0.97 -1.30; Zn 50: 1.52 -2.81 -0.95; O 89: -0.06 1.96 -1.67; O 140: 2.56 -2.26 3.63; O 99: 2.29 1.13 0.72; O 166: -1.23 -2.17 2.76; O 114: 3.77 -1.40 1.23; O 162: 0.39 0.43 2.75; O 82: 0.90 -4.57 2.77; Ga 35: 1.44 2.42 -0.46; In 16: -1.62 -2.41 0.64; O 161: 0.08 2.73 0.95; In 17: 1.06 0.33 -2.71; O 106: -0.52 -2.70 -1.30; Zn 71: -1.49 -0.18 2.80; O 121: -0.86 -0.35 -3.25; O 113: -3.06 0.45 -1.52; Zn 55: 1.47 -5.54 1.25; O 80: -1.38 -4.44 0.47; O 131: 2.60 1.62 -1.84; Ga 44: 0.54 2.29 2.79; In 10: 3.70 -0.21 -0.69; Ga 45: -1.10 -2.14 -2.97; O 76: -3.01 2.29 0.98; Zn 49: 3.70 -0.72 4.17; In 25: 5.69 -0.73 1.90", "about_this_form": ["In r²SCAN this form's highest filled level lies over the conduction edge or within 0.3 eV of it, so in a larger cell the band may take its electrons."], "electrons": "one more than O²⁻, OH⁻, H⁻ and H₂ need", "spin's_spread": {"r²SCAN": 0.031, "LAK": 0.03, "HSE06": 0.027}, "atom_with_the_most_spin_in_its_sphere": {"r²SCAN": "Ga 39", "LAK": "Ga 39", "HSE06": "Ga 39"}, "nuclei,_which_are_any_H_and_the_atoms_with_the_most_spin_or_contact_density": [{"nucleus": "¹H of atom 167", "neighbours_(and_how_many_O_each_metal_has)": "Ga at 1.62 Å (2 O), In at 2.06 Å (5 O); nearest O at 2.36 and 2.48 Å", "spin_in_s,_p_and_d": {"r²SCAN": "0.041 0.001 0.000", "LAK": "0.036 0.001 0.000", "HSE06": "0.038 0.001 0.000"}, "isotropic_coupling_MHz": {"r²SCAN": 162, "LAK": 143, "HSE06": 146}, "principal_values_MHz": {"r²SCAN": [158, 159, 168], "LAK": [139, 141, 151], "HSE06": [142, 143, 153]}}, {"nucleus": "⁶⁹Ga of atom 39", "neighbours": "O at 1.88 and 1.90 Å; H at 1.62 Å; nearest metal Zn at 3.07 Å", "from_the_defect_Å": 1.62, "in_the_perfect_film": "O at 1.83, 1.85, 1.88 and 1.89 Å; nearest metal Zn at 3.04 Å", "moved_from_there_Å": 0.14, "spin_in_s,_p_and_d": {"r²SCAN": "0.126 0.127 0.000", "LAK": "0.136 0.129 -0.001", "HSE06": "0.130 0.129 0.003"}, "isotropic_coupling_MHz": {"r²SCAN": 2463, "LAK": 2705, "HSE06": 2502}, "principal_values_MHz": {"r²SCAN": [2381, 2387, 2620], "LAK": [2618, 2624, 2874], "HSE06": [2418, 2425, 2662]}}, {"nucleus": "¹⁷O of atom 162", "neighbours_(and_how_many_O_each_metal_has)": "Ga at 1.87 Å (4 O), Ga at 1.88 Å (2 O), Zn at 1.98 Å (4 O)", "from_the_defect_Å": 2.81, "in_the_perfect_film": "Ga at 1.84 Å (4 O), Ga at 1.89 Å (4 O), Zn at 2.03 Å (4 O)", "moved_from_there_Å": 0.1, "spin_in_s,_p_and_d": {"r²SCAN": "0.006 0.042 0.000", "LAK": "0.007 0.048 0.000", "HSE06": "0.006 0.041 0.000"}, "isotropic_coupling_MHz": {"r²SCAN": -57.1, "LAK": -60.3, "HSE06": -55.6}, "principal_values_MHz": {"r²SCAN": [-48.0, -48.5, -74.9], "LAK": [-50.8, -51.2, -78.7], "HSE06": [-46.4, -47.0, -73.4]}}, {"nucleus": "¹⁷O of atom 114", "neighbours_(and_how_many_O_each_metal_has)": "Ga at 1.85 Å (4 O), In at 2.14 Å (6 O), In at 2.26 Å (6 O)", "from_the_defect_Å": 2.76, "in_the_perfect_film": "Ga at 1.88 Å (5 O), In at 2.08 Å (6 O), In at 2.22 Å (6 O)", "moved_from_there_Å": 0.14, "spin_in_s,_p_and_d": {"r²SCAN": "0.004 0.032 0.000", "LAK": "0.005 0.035 0.000", "HSE06": "0.004 0.029 0.000"}, "isotropic_coupling_MHz": {"r²SCAN": -39.1, "LAK": -40.7, "HSE06": -37.9}, "principal_values_MHz": {"r²SCAN": [-32.3, -32.8, -52.1], "LAK": [-33.8, -34.1, -54.3], "HSE06": [-31.6, -32.0, -50.1]}}, {"nucleus": "¹¹⁵In of atom 19", "neighbours": "O at 2.07, 2.12, 2.19, 2.26 and 2.37 Å; H at 2.06 Å; nearest metal Ga at 3.16 Å", "from_the_defect_Å": 2.06, "in_the_perfect_film": "O at 2.09, 2.13, 2.18, 2.21, 2.21 and 2.40 Å; nearest metal Ga at 3.20 Å", "moved_from_there_Å": 0.14, "spin_in_s,_p_and_d": {"r²SCAN": "0.004 0.007 0.005", "LAK": "0.004 0.007 0.005", "HSE06": "0.005 0.007 0.005"}, "isotropic_coupling_MHz": {"r²SCAN": 124, "LAK": 110, "HSE06": 130}, "principal_values_MHz": {"r²SCAN": [112, 115, 144], "LAK": [99, 101, 131], "HSE06": [119, 120, 152]}}, {"nucleus": "¹¹⁵In of atom 25", "neighbours": "O at 2.14, 2.15, 2.18, 2.23, 2.23 and 2.37 Å; nearest metal Zn at 3.02 Å", "from_the_defect_Å": 4.8, "in_the_perfect_film": "O at 2.08, 2.11, 2.19, 2.28, 2.28 and 2.29 Å; nearest metal Zn at 2.98 Å", "moved_from_there_Å": 0.13, "spin_in_s,_p_and_d": {"r²SCAN": "0.004 0.002 0.001", "LAK": "0.003 0.002 0.001", "HSE06": "0.003 0.002 0.001"}, "isotropic_coupling_MHz": {"r²SCAN": 107, "LAK": 88, "HSE06": 91}, "principal_values_MHz": {"r²SCAN": [105, 105, 112], "LAK": [85, 86, 93], "HSE06": [89, 89, 96]}}, {"nucleus": "¹¹⁵In of atom 23", "neighbours": "O at 2.05, 2.06, 2.12, 2.22 and 2.22 Å; nearest metal Zn at 3.11 Å", "from_the_defect_Å": 2.44, "in_the_perfect_film": "O at 2.10, 2.12, 2.18, 2.25, 2.26 and 2.29 Å; nearest metal Ga at 2.95 Å", "moved_from_there_Å": 0.21, "spin_in_s,_p_and_d": {"r²SCAN": "-0.001 -0.001 0.001", "LAK": "-0.002 -0.002 0.001", "HSE06": "-0.001 0.000 0.001"}, "isotropic_coupling_MHz": {"r²SCAN": -35.6, "LAK": -46.4, "HSE06": -30.0}, "principal_values_MHz": {"r²SCAN": [-32.3, -36.6, -38.1], "LAK": [-43.2, -47.0, -48.9], "HSE06": [-25.6, -31.4, -33.1]}}], "ESR_pattern's_standard_deviation_mT": {"whole": {"r²SCAN": 100.3, "LAK": 109.4, "HSE06": 101.7}, "without_the_nucleus_that_adds_most": {"r²SCAN": 19.1, "LAK": 16.4, "HSE06": 18.1}}, "run_times": ["r²SCAN single point with spin, and hyperfine couplings, in VASP (168 atoms): 1,343 s on 16 vCPUs (Intel Xeon).", "LAK single point with spin, and hyperfine couplings, in VASP (168 atoms): 2,539 s on 16 vCPUs (AMD EPYC).", "HSE06 single point with spin, and hyperfine couplings, in VASP (168 atoms): 3,335 s on 32 vCPUs (Intel Xeon)."]}